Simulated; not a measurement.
{"formula": "ScCu", "space_group": "Pm-3m", "property": "relaxed structure and ground state", "method": {"name": "AM05", "program": "VASP 6.6.1", "in_general": "The crystal is relaxed with density functional theory in VASP, a plane-wave PAW code, using AM05, a GGA functional, with spin. DFT starts from a learned potential's guess (PET-MAD or PET-OMat) where that lies near the starting structure, and from the starting structure too where the guess goes far. A few collinear magnetic orders are tried wherever a moment survives, and the relaxation keeps the starting symmetry unless such an order lowers it. All this is at 0 K, for perfectly ordered crystals, without zero-point energy, spin–orbit coupling, a Hubbard U or long-range dispersion forces. VASP gives the energies, forces and stresses, and our own optimiser moves the atoms and the cell, with the stress corrected for the finite cutoff."}, "values": {"volume_Å3_per_atom": 16.61, "density_g_per_cm3": 5.42, "formation_energy_eV_per_atom": -0.248, "band_gap_eV": 0.0, "magnetic_order": "none"}, "structure": {"cell": {"a": 3.215}, "sites": [["Sc", "1a", 0, 0, 0], ["Cu", "1b", 0.5, 0.5, 0.5]], "relaxed_in": "AM05", "starting_structure": "a measured one from the Crystallography Open Database", "before_relaxation": {"space_group": "Pm-3m", "cell": {"a": 3.256}, "sites": [["Sc", "1a", 0, 0, 0], ["Cu", "1b", 0.5, 0.5, 0.5]]}}, "measured": ["Measured at an unlisted temperature: a = 3.256 Å (Transactions of the Metallurgical Society of AIME 224, 1082, 1962; COD 1523972). The relaxed volume is 3.7% smaller."], "notes_on_the_results": {"notes": ["Relaxed ScCu: space group Pm-3m, 2 atoms in the primitive cell, 16.61 Å³ per atom, 5.42 g/cm³", "Neighbours: Sc has 8 Cu at 2.78 Å and 6 Sc at 3.21 Å. Cu has 8 Sc at 2.78 Å and 6 Cu at 3.21 Å.", "Formation energy: −0.248 eV per atom, from hcp Sc (space group P6_3/mmc) and fcc Cu (space group Fm-3m).", "Magnetism: no moments. No lower state came from starting with parallel spins.", "Band gap (AM05): none, so it is a metal. The density of states at the Fermi level, averaged over about 0.1 eV, is 0.64 per eV per atom."]}, "run_times": {"this_calculation": ["VASP, AM05 single point, 3 runs (2 atoms, light settings): from 9 s (1,372 k-points) to 19 s (128 k-points, spin-polarised) on 16 vCPUs (AMD EPYC), summing to 42 s.", "The learned potential PET-OMat, finite-difference Hessian to precondition DFT's relaxation, 2 runs (2 atoms): 7 to 8 s each on 4 vCPUs (Intel Xeon).", "VASP, AM05 relaxation, 2 runs (2 atoms, 3 steps): 29 s (1,372 k-points) and 37 s (3,456 k-points) on 16 vCPUs (AMD EPYC).", "VASP, AM05 single point with band energies (2 atoms, 1,372 k-points, bands at 140 k-points): 17 s on 16 vCPUs (AMD EPYC).", "Together these used 34 vCPU-minutes."]}}